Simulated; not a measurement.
{"subject": "A step of wet etching: the Si–O bond of Si(OH)F₂–OSi(OH)₃, attacked in water by HF₂⁻ with NH₄⁺, with 3 further water molecules", "context": "The cluster is a free molecule that stands for one site of SiO₂, with no lattice to hold it. The etchant is met in buffered HF. Clusters and etchants are crossed systematically, so this needn't be a workable etch, and one step's rate isn't a film's etch rate.", "cluster_smiles": "O[Si](O)(O)[O:2][Si:1](O)(F)F", "etchant_smiles": "[F-:3].F.[NH4+]", "numbered_atoms": "1 is the centre, 2 leaves it, and 3 or an atom like it attacks. Protons on N, O, S and halogens are free to move, so the names are of the starting forms.", "total_charge": 0, "method": {"search": "A learned potential (OrbMol-v2), with a correction for the solvent that we fitted to DFT, searched at random for the complexes, intermediates and saddles, with protons passing directly or by way of the other molecules. It kept only paths on which the named etchant breaks the named bond, though a water may bind the centre too, and which leave the cluster's other bonds whole. So an attack by another of the molecules, on another bond or on a capping group may be faster. Most of that search ran on a quicker network that we taught to copy the potential, which then refined the lowest. All structures are closed shells, so no path by way of radicals, or of the solid's own electrons and holes, was searched.", "structures_and_vibrations": "B3LYP-D4 in PySCF, in a C-PCM continuum of water with SMD's radii (but at least 2 Å for metals), then converged the lowest candidates, followed each saddle downhill to both its ends by relaxations in short steps, and gave the vibrations, by differences of its forces. Its basis is def2-SVP on H to F, and def2-TZVP on heavier atoms without the main groups' f functions, with diffuse functions on N, chalcogens and halogens. Every structure, vibration and energy here is from DFT or beyond. ", "energies": "Final energies are single points by PySCF, in the def2-TZVPD basis with density fitting, in SMD's continuum of water at 25 °C, with SMD18's radii for Br and I and at least 2 Å for each metal. Elements past Kr have def2's scalar-relativistic core potentials, and there is no other relativity, no spin–orbit coupling and no counterpoise correction. The second continuum is C-PCM, with 1.2 times the van der Waals radii (1.32 Å for H, and at least 2.4 Å for metals) and no surface tensions. The values in a vacuum are on the same structures. There most ions with two or more negative charges don't bind their last electrons, which only the basis holds in. CCSD(T) is a composite estimate of its basis limit in a vacuum, with ωB97M-V's solvation energy added: Hartree–Fock in quadruple zeta, MP2's correlation extrapolated from triple and quadruple zeta (both by PySCF), and Psi4's DLPNO-CCSD(T) less its local MP2 in triple zeta, with its normal cut-offs, but for a tight one on pairs and looser ones on triples. The bases are jun-cc-pV(n+d)Z for H, B to F and Al to Cl, cc-pwCVnZ for the d block, and aug-cc-pwCVnZ less its highest diffuse shell for the heavier p block, with core potentials from Cu on. The d block's outer cores and the heavier p block's d shells are correlated, and other cores are frozen. On 14 small reactions of ours, the local approximation was 0.014 eV (0.6% of their mean size) from canonical CCSD(T) on average, and at most 0.04 eV (3%), and bound every complex a little too weakly.", "charges_and_bond_orders": "Charges, Wiberg's bond orders (both in intrinsic atomic orbitals) and frontier levels are ωB97M-V's in SMD. Atoms are numbered by their lines in that point's own structure, and angles are in degrees.", "free_energies": "A free energy adds to each method's energy the zero-point and thermal terms of a rigid rotor and harmonic oscillator, with Grimme's free-rotor entropy for soft modes, at 1 mol/L. Each state is the lowest arrangement that was found for it, with no symmetry number or entropy of conformers, so values are for one bond. Changes of conformer and of hydrogen bonds, the moves of protons away from an intermediate's centre or within the reactants' and products' complexes, and a metal's uptake of water are all taken to be fast.", "barriers_and_rates": "The barrier is the largest rise in free energy along the path, from the separate reactants, their complex, or any intermediate that is reached before that rise's top. B3LYP-D4, with estimated thermal terms, judges which minima off the path are so reached. But where such a minimum seemed deep enough to raise the barrier, and its way in lay within about 30 kJ/mol of that top, ωB97M-V at 25 °C settles it for all methods. Every method's barrier is along the path that is lowest by ωB97M-V, which needn't be its own lowest. Rates are Eyring's, with no tunnelling or recrossing. The continuum is that of pure water at 25 °C at every temperature, which is a rough stand-in for a hot or concentrated bath, and its own entropy is counted in the energy. Bringing molecules together costs a gas's entropy here, so a barrier from the separate reactants probably grows too fast with temperature, by roughly 15 kJ/mol in 100 K, and these rates give no reliable activation energy."}, "known_errors": "These calculations missed their check against measurements, in every method. On 31 measured rates of molecules in water, ωB97M-V's barriers are 13 kJ/mol (17%) off on average, which is over a hundredfold in rate. It orders 49 of 53 clearly different pairs of molecules' rates rightly, but its differences are about as far off as the measured ones are large. Against 19 etch rates of Si, Ge and their compounds, each taken as one site's barrier, it's 27 kJ/mol (30%) off, and orders only 16 of 21 clear pairs rightly, so it doesn't predict selectivities. Its 22 activation energies are 30 kJ/mol (51%) too low on average. No molecule tested an oxidation, fluoride's attack on Si, or any bond of Si or Ge but Si–O, and nothing tested HfO₂, ZrO₂, a low-k film or any III–V compound but AlN. For Si–O bonds, ωB97M-V's barriers are 13 kJ/mol (19%) too high on average for four methylsiloxanes with H₃O⁺ and OH⁻, but 30 (30%) too low against six etch rates of silica. In our own tests, three new searches in place of the one, with an earlier and less thorough way of following them up, moved 102 barriers by 4 kJ/mol (6%) on average, 13 of them by over 10, and by at most 26. Converging and vibrating the structures again in a triple-zeta basis on every atom moved 21 smaller cases' barriers by 1.2 kJ/mol (1.4%) on average, and by at most 4. The forces leave out the grid's response. Adding it, on a finer grid, moved 34 structures' free energies by 0.3 kJ/mol on average (0.4% of a typical barrier), and by at most 3.", "separate_reactants": {"about": "The zero of every level is the cluster alone at 1 mol/L, and the etchant together with its waters at 1 mol/L, each in the continuum. That leaves out the coming together of HF₂⁻ and NH₄⁺ from a dilute bath, whose free energy is +11 kJ/mol by ωB97M-V at 1 mol/L, from three waters round each.", "cluster": {"centre": "Si6", "centre's_charge": 2.1, "centre's_neighbours": [{"atoms": "Si6–O5", "group": "O(Si), which leaves", "length_ang": 1.592, "bond_order": 0.76, "charge": -1.03, "hydrogen_bonds_accepted": 0}, {"atoms": "Si6–O7", "group": "OH", "length_ang": 1.607, "bond_order": 0.8, "charge": -0.91, "hydrogen_bonds_accepted": 0, "angle_from_the_leaving_atom": 111}, {"atoms": "Si6–F8", "group": "F", "length_ang": 1.597, "bond_order": 0.64, "charge": -0.58, "hydrogen_bonds_accepted": 0, "angle_from_the_leaving_atom": 110}, {"atoms": "Si6–F9", "group": "F", "length_ang": 1.595, "bond_order": 0.65, "charge": -0.57, "hydrogen_bonds_accepted": 0, "angle_from_the_leaving_atom": 109}], "highest_filled_eV": -11.676, "lowest_empty_eV": 0.455}, "etchant_with_its_waters": {"molecules": "HF₂⁻ + NH₄⁺ + 3 H₂O", "highest_filled_eV": -11.541}}, "mechanism": "associative: the centre takes a new group, and the bond breaks afterwards", "lowest_path_found": [{"point": "the reactants' complex", "molecules": "Si₂H₄O₅F₂ + HF₂⁻ + NH₄⁺ + 3 H₂O", "free_energy_at_25_C_kJ_per_mol": {"ωB97M-V": 5.0, "PBE0-D3(BJ)": -4.7, "r²SCAN-D4": -4.7, "LC-ωPBE-D3(BJ)": 3.5, "ωB97M-V in C-PCM": 6.0}, "energy_without_thermal_terms_by_ωB97M-V_kJ_per_mol": -65.4, "centre": "Si6", "centre's_charge": 2.07, "centre's_neighbours": [{"atoms": "Si6–O5", "group": "O(Si), which leaves", "length_ang": 1.601, "bond_order": 0.75, "charge": -1.02, "hydrogen_bonds_accepted": 0}, {"atoms": "Si6–O7", "group": "OH", "length_ang": 1.598, "bond_order": 0.83, "charge": -0.93, "hydrogen_bonds_accepted": 1, "angle_from_the_leaving_atom": 116}, {"atoms": "Si6–F8", "group": "F", "length_ang": 1.597, "bond_order": 0.64, "charge": -0.58, "hydrogen_bonds_accepted": 0, "angle_from_the_leaving_atom": 109}, {"atoms": "Si6–F9", "group": "F", "length_ang": 1.601, "bond_order": 0.64, "charge": -0.58, "hydrogen_bonds_accepted": 0, "angle_from_the_leaving_atom": 107}]}, {"point": "saddle 1", "what": "Between the two ends of its descents, Si6–F10 forms.", "unstable_mode_per_cm": "207i", "that_mode_mostly_changes": ["Si6–F10"], "free_energy_at_25_C_kJ_per_mol": {"ωB97M-V": 14.4, "PBE0-D3(BJ)": 18.4, "r²SCAN-D4": 10.7, "LC-ωPBE-D3(BJ)": 20.9, "ωB97M-V in C-PCM": 20.1}, "energy_without_thermal_terms_by_ωB97M-V_kJ_per_mol": -56.9, "centre": "Si6", "centre's_charge": 2.02, "centre's_neighbours": [{"atoms": "Si6–O5", "group": "O(Si), which leaves", "length_ang": 1.606, "bond_order": 0.75, "charge": -1.02, "hydrogen_bonds_accepted": 0}, {"atoms": "Si6–O7", "group": "OH", "length_ang": 1.624, "bond_order": 0.79, "charge": -0.9, "hydrogen_bonds_accepted": 0, "angle_from_the_leaving_atom": 123}, {"atoms": "Si6–F8", "group": "F", "length_ang": 1.606, "bond_order": 0.63, "charge": -0.58, "hydrogen_bonds_accepted": 0, "angle_from_the_leaving_atom": 114}, {"atoms": "Si6–F9", "group": "F", "length_ang": 1.641, "bond_order": 0.56, "charge": -0.6, "hydrogen_bonds_accepted": 1, "angle_from_the_leaving_atom": 99}, {"atoms": "Si6–F10", "group": "F", "length_ang": 2.245, "bond_order": 0.2, "charge": -0.61, "hydrogen_bonds_accepted": 2, "angle_from_the_leaving_atom": 84}]}, {"point": "intermediate 1", "what": "an adduct", "molecules": "Si₂H₄O₅F₃⁻ + HF + NH₄⁺ + 3 H₂O", "free_energy_at_25_C_kJ_per_mol": {"ωB97M-V": -10.7, "PBE0-D3(BJ)": -5.6, "r²SCAN-D4": -13.6, "LC-ωPBE-D3(BJ)": -5.5, "ωB97M-V in C-PCM": -4.5}, "energy_without_thermal_terms_by_ωB97M-V_kJ_per_mol": -88.3, "centre": "Si6", "centre's_charge": 1.99, "centre's_neighbours": [{"atoms": "Si6–O5", "group": "O(Si), which leaves", "length_ang": 1.651, "bond_order": 0.67, "charge": -1.03, "hydrogen_bonds_accepted": 0}, {"atoms": "Si6–O7", "group": "OH", "length_ang": 1.658, "bond_order": 0.73, "charge": -0.92, "hydrogen_bonds_accepted": 0, "angle_from_the_leaving_atom": 122}, {"atoms": "Si6–F8", "group": "F", "length_ang": 1.742, "bond_order": 0.45, "charge": -0.61, "hydrogen_bonds_accepted": 2, "angle_from_the_leaving_atom": 89}, {"atoms": "Si6–F9", "group": "F", "length_ang": 1.636, "bond_order": 0.6, "charge": -0.6, "hydrogen_bonds_accepted": 0, "angle_from_the_leaving_atom": 117}, {"atoms": "Si6–F11", "group": "F", "length_ang": 1.716, "bond_order": 0.5, "charge": -0.64, "hydrogen_bonds_accepted": 1, "angle_from_the_leaving_atom": 93}]}, {"point": "saddle 2", "what": "Between the two ends of its descents, Si6–F10 forms and H22 moves from F10 to O13.", "unstable_mode_per_cm": "112i", "that_mode_mostly_changes": ["Si6–F10", "O13–H22"], "free_energy_at_25_C_kJ_per_mol": {"ωB97M-V": 25.4, "PBE0-D3(BJ)": 35.0, "r²SCAN-D4": 19.2, "LC-ωPBE-D3(BJ)": 33.9, "ωB97M-V in C-PCM": 29.4}, "energy_without_thermal_terms_by_ωB97M-V_kJ_per_mol": -59.1, "centre": "Si6", "centre's_charge": 1.97, "centre's_neighbours": [{"atoms": "Si6–O5", "group": "O(Si), which leaves", "length_ang": 1.693, "bond_order": 0.6, "charge": -1.04, "hydrogen_bonds_accepted": 0}, {"atoms": "Si6–O7", "group": "OH", "length_ang": 1.738, "bond_order": 0.58, "charge": -0.86, "hydrogen_bonds_accepted": 2, "angle_from_the_leaving_atom": 88}, {"atoms": "Si6–F8", "group": "F", "length_ang": 1.657, "bond_order": 0.55, "charge": -0.63, "hydrogen_bonds_accepted": 0, "angle_from_the_leaving_atom": 99}, {"atoms": "Si6–F9", "group": "F", "length_ang": 1.694, "bond_order": 0.53, "charge": -0.62, "hydrogen_bonds_accepted": 1, "angle_from_the_leaving_atom": 91}, {"atoms": "Si6–F10", "group": "FH", "length_ang": 2.298, "bond_order": 0.17, "charge": -0.54, "hydrogen_bonds_accepted": 0, "angle_from_the_leaving_atom": 85}, {"atoms": "Si6–F11", "group": "F", "length_ang": 1.678, "bond_order": 0.54, "charge": -0.63, "hydrogen_bonds_accepted": 0, "angle_from_the_leaving_atom": 165}], "other_changing_bonds": [{"atoms": "F10–H22", "length_ang": 1.072, "bond_order": 0.48}, {"atoms": "O13–H22", "length_ang": 1.3, "bond_order": 0.34}]}, {"point": "intermediate 2", "what": "an adduct", "molecules": "Si₂H₄O₅F₄²⁻ + NH₄⁺ + H₃O⁺ + 2 H₂O", "free_energy_at_25_C_kJ_per_mol": {"ωB97M-V": 13.2, "PBE0-D3(BJ)": 19.2, "r²SCAN-D4": 3.3, "LC-ωPBE-D3(BJ)": 16.7, "ωB97M-V in C-PCM": 19.0}, "energy_without_thermal_terms_by_ωB97M-V_kJ_per_mol": -73.9, "centre": "Si6", "centre's_charge": 1.95, "centre's_neighbours": [{"atoms": "Si6–O5", "group": "O(Si), which leaves", "length_ang": 1.72, "bond_order": 0.55, "charge": -1.03, "hydrogen_bonds_accepted": 0}, {"atoms": "Si6–O7", "group": "OH", "length_ang": 1.781, "bond_order": 0.52, "charge": -0.85, "hydrogen_bonds_accepted": 2, "angle_from_the_leaving_atom": 89}, {"atoms": "Si6–F8", "group": "F", "length_ang": 1.706, "bond_order": 0.5, "charge": -0.66, "hydrogen_bonds_accepted": 0, "angle_from_the_leaving_atom": 93}, {"atoms": "Si6–F9", "group": "F", "length_ang": 1.729, "bond_order": 0.48, "charge": -0.61, "hydrogen_bonds_accepted": 1, "angle_from_the_leaving_atom": 92}, {"atoms": "Si6–F10", "group": "F", "length_ang": 1.774, "bond_order": 0.43, "charge": -0.6, "hydrogen_bonds_accepted": 1, "angle_from_the_leaving_atom": 90}, {"atoms": "Si6–F11", "group": "F", "length_ang": 1.707, "bond_order": 0.51, "charge": -0.65, "hydrogen_bonds_accepted": 0, "angle_from_the_leaving_atom": 177}]}, {"point": "saddle 3", "what": "Between the two ends of its descents, H22 moves from O13 to O5.", "unstable_mode_per_cm": "553i", "that_mode_mostly_changes": ["O13–H22", "O5–H22"], "free_energy_at_25_C_kJ_per_mol": {"ωB97M-V": -6.8, "PBE0-D3(BJ)": 2.8, "r²SCAN-D4": -14.9, "LC-ωPBE-D3(BJ)": -1.1, "ωB97M-V in C-PCM": -1.3}, "energy_without_thermal_terms_by_ωB97M-V_kJ_per_mol": -81.9, "note": "By ωB97M-V, with the thermal terms, it lies under a neighbouring minimum, and so is no barrier from that side.", "centre": "Si6", "centre's_charge": 1.96, "centre's_neighbours": [{"atoms": "Si6–O5", "group": "OH(Si), which leaves", "length_ang": 1.871, "bond_order": 0.41, "charge": -0.91, "hydrogen_bonds_accepted": 0}, {"atoms": "Si6–O7", "group": "OH", "length_ang": 1.772, "bond_order": 0.54, "charge": -0.87, "hydrogen_bonds_accepted": 2, "angle_from_the_leaving_atom": 86}, {"atoms": "Si6–F8", "group": "F", "length_ang": 1.705, "bond_order": 0.5, "charge": -0.64, "hydrogen_bonds_accepted": 0, "angle_from_the_leaving_atom": 88}, {"atoms": "Si6–F9", "group": "F", "length_ang": 1.719, "bond_order": 0.48, "charge": -0.62, "hydrogen_bonds_accepted": 1, "angle_from_the_leaving_atom": 88}, {"atoms": "Si6–F10", "group": "F", "length_ang": 1.691, "bond_order": 0.53, "charge": -0.64, "hydrogen_bonds_accepted": 0, "angle_from_the_leaving_atom": 89}, {"atoms": "Si6–F11", "group": "F", "length_ang": 1.687, "bond_order": 0.53, "charge": -0.64, "hydrogen_bonds_accepted": 0, "angle_from_the_leaving_atom": 179}], "other_changing_bonds": [{"atoms": "O5–H22", "length_ang": 1.186, "bond_order": 0.43}, {"atoms": "O13–H22", "length_ang": 1.236, "bond_order": 0.4}]}, {"point": "intermediate 3", "what": "an adduct", "molecules": "Si₂H₅O₅F₄⁻ + NH₄⁺ + 3 H₂O", "free_energy_at_25_C_kJ_per_mol": {"ωB97M-V": -4.0, "PBE0-D3(BJ)": 7.4, "r²SCAN-D4": -6.1, "LC-ωPBE-D3(BJ)": 4.8, "ωB97M-V in C-PCM": -0.1}, "energy_without_thermal_terms_by_ωB97M-V_kJ_per_mol": -88.9, "centre": "Si6", "centre's_charge": 1.98, "centre's_neighbours": [{"atoms": "Si6–O5", "group": "OH(Si), which leaves", "length_ang": 1.973, "bond_order": 0.34, "charge": -0.85, "hydrogen_bonds_accepted": 0}, {"atoms": "Si6–O7", "group": "OH", "length_ang": 1.735, "bond_order": 0.58, "charge": -0.89, "hydrogen_bonds_accepted": 1, "angle_from_the_leaving_atom": 89}, {"atoms": "Si6–F8", "group": "F", "length_ang": 1.7, "bond_order": 0.49, "charge": -0.62, "hydrogen_bonds_accepted": 1, "angle_from_the_leaving_atom": 86}, {"atoms": "Si6–F9", "group": "F", "length_ang": 1.715, "bond_order": 0.49, "charge": -0.62, "hydrogen_bonds_accepted": 1, "angle_from_the_leaving_atom": 87}, {"atoms": "Si6–F10", "group": "F", "length_ang": 1.685, "bond_order": 0.53, "charge": -0.64, "hydrogen_bonds_accepted": 0, "angle_from_the_leaving_atom": 84}, {"atoms": "Si6–F11", "group": "F", "length_ang": 1.676, "bond_order": 0.54, "charge": -0.64, "hydrogen_bonds_accepted": 0, "angle_from_the_leaving_atom": 176}]}, {"point": "saddle 4", "what": "Between the two ends of its descents, Si6–O5 breaks.", "unstable_mode_per_cm": "47i", "that_mode_mostly_changes": ["O5–Si6"], "free_energy_at_25_C_kJ_per_mol": {"ωB97M-V": -0.4, "PBE0-D3(BJ)": 11.1, "r²SCAN-D4": -1.2, "LC-ωPBE-D3(BJ)": 13.2, "ωB97M-V in C-PCM": 1.7}, "energy_without_thermal_terms_by_ωB97M-V_kJ_per_mol": -87.9, "centre": "Si6", "centre's_charge": 2.01, "centre's_neighbours": [{"atoms": "Si6–O5", "group": "OH(Si), which leaves", "length_ang": 2.458, "bond_order": 0.14, "charge": -0.89, "hydrogen_bonds_accepted": 0}, {"atoms": "Si6–O7", "group": "OH", "length_ang": 1.699, "bond_order": 0.64, "charge": -0.89, "hydrogen_bonds_accepted": 1, "angle_from_the_leaving_atom": 84}, {"atoms": "Si6–F8", "group": "F", "length_ang": 1.692, "bond_order": 0.51, "charge": -0.61, "hydrogen_bonds_accepted": 1, "angle_from_the_leaving_atom": 84}, {"atoms": "Si6–F9", "group": "F", "length_ang": 1.679, "bond_order": 0.54, "charge": -0.61, "hydrogen_bonds_accepted": 1, "angle_from_the_leaving_atom": 77}, {"atoms": "Si6–F10", "group": "F", "length_ang": 1.673, "bond_order": 0.54, "charge": -0.63, "hydrogen_bonds_accepted": 0, "angle_from_the_leaving_atom": 83}, {"atoms": "Si6–F11", "group": "F", "length_ang": 1.643, "bond_order": 0.57, "charge": -0.62, "hydrogen_bonds_accepted": 0, "angle_from_the_leaving_atom": 174}]}, {"point": "the products' complex", "molecules": "SiHOF₄⁻ + SiH₄O₄ + NH₄⁺ + 3 H₂O", "free_energy_at_25_C_kJ_per_mol": {"ωB97M-V": -19.5, "PBE0-D3(BJ)": -15.1, "r²SCAN-D4": -20.8, "LC-ωPBE-D3(BJ)": -10.7, "ωB97M-V in C-PCM": -16.3}, "energy_without_thermal_terms_by_ωB97M-V_kJ_per_mol": -99.6, "centre": "Si6", "centre's_charge": 2.05, "centre's_neighbours": [{"atoms": "Si6–O5", "group": "OH(Si), which leaves", "length_ang": 3.991, "bond_order": 0, "charge": -0.94, "hydrogen_bonds_accepted": 0}, {"atoms": "Si6–O7", "group": "OH", "length_ang": 1.668, "bond_order": 0.69, "charge": -0.88, "hydrogen_bonds_accepted": 1}, {"atoms": "Si6–F8", "group": "F", "length_ang": 1.633, "bond_order": 0.6, "charge": -0.6, "hydrogen_bonds_accepted": 0}, {"atoms": "Si6–F9", "group": "F", "length_ang": 1.705, "bond_order": 0.49, "charge": -0.61, "hydrogen_bonds_accepted": 1}, {"atoms": "Si6–F10", "group": "F", "length_ang": 1.688, "bond_order": 0.53, "charge": -0.65, "hydrogen_bonds_accepted": 0}, {"atoms": "Si6–F11", "group": "F", "length_ang": 1.632, "bond_order": 0.6, "charge": -0.6, "hydrogen_bonds_accepted": 0}]}], "barrier": {"at_25_C_kJ_per_mol": {"ωB97M-V": 36.1, "PBE0-D3(BJ)": 40.6, "r²SCAN-D4": 32.7, "LC-ωPBE-D3(BJ)": 39.4, "ωB97M-V in C-PCM": 33.9}, "range_over_the_methods_kJ_per_mol": 7.9, "that_range_as_percent_of_ωB97M-V's_barrier": 22, "by_ωB97M-V_it_runs": "from intermediate 1 to saddle 2", "its_parts_by_ωB97M-V_kJ_per_mol": {"energy_in_a_vacuum": 43.6, "the_continuum": -14.4, "zero_point_energy": 0.8, "thermal_enthalpy": -4.8, "minus_T_times_entropy": 10.9}, "the_same_rise_by_the_structures'_B3LYP-D4_kJ_per_mol": 39.7}, "rates": [{"celsius": 25, "barrier_by_ωB97M-V_kJ_per_mol": 36.1, "log10_of_the_rate_per_second_with_1_mol_per_L_of_etchant_with_its_parts_together": {"ωB97M-V": 6.5, "PBE0-D3(BJ)": 5.7, "r²SCAN-D4": 7.1, "LC-ωPBE-D3(BJ)": 5.9, "ωB97M-V in C-PCM": 6.9}}, {"celsius": 80, "barrier_by_ωB97M-V_kJ_per_mol": 38.3, "log10_of_the_rate_per_second_with_1_mol_per_L_of_etchant_with_its_parts_together": {"ωB97M-V": 7.2, "PBE0-D3(BJ)": 5.8, "r²SCAN-D4": 7.8, "LC-ωPBE-D3(BJ)": 6.0, "ωB97M-V in C-PCM": 6.6}}], "another_path": {"mechanism": "associative: the centre takes a new group, and the bond breaks afterwards", "points": ["the reactants' complex", "saddle 1", "intermediate 1", {"point": "saddle 5", "what": "Between the two ends of its descents, H19 moves from O13 to O7 and H22 moves from F11 to O13.", "unstable_mode_per_cm": "328i", "that_mode_mostly_changes": ["O13–H19", "O7–H19"], "free_energy_at_25_C_kJ_per_mol": {"ωB97M-V": 8.4, "PBE0-D3(BJ)": 6.5, "r²SCAN-D4": -3.7, "LC-ωPBE-D3(BJ)": 8.8, "ωB97M-V in C-PCM": 14.1}, "energy_without_thermal_terms_by_ωB97M-V_kJ_per_mol": -62.9, "centre": "Si6", "centre's_charge": 2.02, "centre's_neighbours": [{"atoms": "Si6–O5", "group": "O(Si), which leaves", "length_ang": 1.642, "bond_order": 0.68, "charge": -1.03, "hydrogen_bonds_accepted": 0}, {"atoms": "Si6–O7", "group": "OH₂", "length_ang": 1.742, "bond_order": 0.56, "charge": -0.76, "hydrogen_bonds_accepted": 0, "angle_from_the_leaving_atom": 109}, {"atoms": "Si6–F8", "group": "F", "length_ang": 1.686, "bond_order": 0.52, "charge": -0.62, "hydrogen_bonds_accepted": 1, "angle_from_the_leaving_atom": 98}, {"atoms": "Si6–F9", "group": "F", "length_ang": 1.646, "bond_order": 0.6, "charge": -0.6, "hydrogen_bonds_accepted": 0, "angle_from_the_leaving_atom": 112}, {"atoms": "Si6–F10", "group": "F", "length_ang": 1.676, "bond_order": 0.54, "charge": -0.63, "hydrogen_bonds_accepted": 0, "angle_from_the_leaving_atom": 99}], "other_changing_bonds": [{"atoms": "O7–H19", "length_ang": 1.147, "bond_order": 0.47}, {"atoms": "F11–H22", "length_ang": 1.48, "bond_order": 0.18}, {"atoms": "O13–H19", "length_ang": 1.277, "bond_order": 0.36}, {"atoms": "O13–H22", "length_ang": 1.023, "bond_order": 0.66}]}, {"point": "intermediate 4", "what": "an adduct", "molecules": "Si₂H₅O₅F₃ + F⁻ + NH₄⁺ + 3 H₂O", "free_energy_at_25_C_kJ_per_mol": {"ωB97M-V": -1.0, "PBE0-D3(BJ)": -2.1, "r²SCAN-D4": -9.7, "LC-ωPBE-D3(BJ)": 0.1, "ωB97M-V in C-PCM": -0.7}, "energy_without_thermal_terms_by_ωB97M-V_kJ_per_mol": -77.7, "centre": "Si6", "centre's_charge": 2.04, "centre's_neighbours": [{"atoms": "Si6–O5", "group": "O(Si), which leaves", "length_ang": 1.639, "bond_order": 0.68, "charge": -1.03, "hydrogen_bonds_accepted": 0}, {"atoms": "Si6–O7", "group": "OH₂", "length_ang": 1.828, "bond_order": 0.46, "charge": -0.74, "hydrogen_bonds_accepted": 0, "angle_from_the_leaving_atom": 92}, {"atoms": "Si6–F8", "group": "F", "length_ang": 1.627, "bond_order": 0.61, "charge": -0.59, "hydrogen_bonds_accepted": 0, "angle_from_the_leaving_atom": 119}, {"atoms": "Si6–F9", "group": "F", "length_ang": 1.676, "bond_order": 0.55, "charge": -0.63, "hydrogen_bonds_accepted": 0, "angle_from_the_leaving_atom": 95}, {"atoms": "Si6–F10", "group": "F", "length_ang": 1.631, "bond_order": 0.6, "charge": -0.6, "hydrogen_bonds_accepted": 0, "angle_from_the_leaving_atom": 118}]}, {"point": "saddle 6", "what": "Between the two ends of its descents, Si6–F11 forms.", "unstable_mode_per_cm": "85i", "that_mode_mostly_changes": ["Si6–F11"], "free_energy_at_25_C_kJ_per_mol": {"ωB97M-V": 26.9, "PBE0-D3(BJ)": 34.1, "r²SCAN-D4": 17.5, "LC-ωPBE-D3(BJ)": 32.6, "ωB97M-V in C-PCM": 34.3}, "energy_without_thermal_terms_by_ωB97M-V_kJ_per_mol": -51.8, "centre": "Si6", "centre's_charge": 2.01, "centre's_neighbours": [{"atoms": "Si6–O5", "group": "O(Si), which leaves", "length_ang": 1.657, "bond_order": 0.67, "charge": -1.03, "hydrogen_bonds_accepted": 0}, {"atoms": "Si6–O7", "group": "OH₂", "length_ang": 1.816, "bond_order": 0.46, "charge": -0.71, "hydrogen_bonds_accepted": 0, "angle_from_the_leaving_atom": 87}, {"atoms": "Si6–F8", "group": "F", "length_ang": 1.647, "bond_order": 0.58, "charge": -0.61, "hydrogen_bonds_accepted": 0, "angle_from_the_leaving_atom": 151}, {"atoms": "Si6–F9", "group": "F", "length_ang": 1.674, "bond_order": 0.55, "charge": -0.61, "hydrogen_bonds_accepted": 0, "angle_from_the_leaving_atom": 93}, {"atoms": "Si6–F10", "group": "F", "length_ang": 1.627, "bond_order": 0.59, "charge": -0.6, "hydrogen_bonds_accepted": 0, "angle_from_the_leaving_atom": 106}, {"atoms": "Si6–F11", "group": "F", "length_ang": 2.717, "bond_order": 0.08, "charge": -0.65, "hydrogen_bonds_accepted": 3, "angle_from_the_leaving_atom": 78}]}, {"point": "intermediate 5", "what": "an adduct", "molecules": "Si₂H₅O₅F₄⁻ + NH₄⁺ + 3 H₂O", "free_energy_at_25_C_kJ_per_mol": {"ωB97M-V": -30.7, "PBE0-D3(BJ)": -16.6, "r²SCAN-D4": -29.6, "LC-ωPBE-D3(BJ)": -19.9, "ωB97M-V in C-PCM": -25.8}, "energy_without_thermal_terms_by_ωB97M-V_kJ_per_mol": -117.4, "centre": "Si6", "centre's_charge": 1.97, "centre's_neighbours": [{"atoms": "Si6–O5", "group": "O(Si), which leaves", "length_ang": 1.715, "bond_order": 0.57, "charge": -1.04, "hydrogen_bonds_accepted": 0}, {"atoms": "Si6–O7", "group": "OH₂", "length_ang": 1.926, "bond_order": 0.38, "charge": -0.69, "hydrogen_bonds_accepted": 0, "angle_from_the_leaving_atom": 88}, {"atoms": "Si6–F8", "group": "F", "length_ang": 1.703, "bond_order": 0.5, "charge": -0.63, "hydrogen_bonds_accepted": 1, "angle_from_the_leaving_atom": 92}, {"atoms": "Si6–F9", "group": "F", "length_ang": 1.695, "bond_order": 0.51, "charge": -0.6, "hydrogen_bonds_accepted": 1, "angle_from_the_leaving_atom": 95}, {"atoms": "Si6–F10", "group": "F", "length_ang": 1.715, "bond_order": 0.48, "charge": -0.61, "hydrogen_bonds_accepted": 1, "angle_from_the_leaving_atom": 90}, {"atoms": "Si6–F11", "group": "F", "length_ang": 1.688, "bond_order": 0.53, "charge": -0.64, "hydrogen_bonds_accepted": 0, "angle_from_the_leaving_atom": 173}]}, {"point": "saddle 7", "what": "Between the two ends of its descents, H20 moves from O7 to O15 and H26 moves from O15 to O13.", "unstable_mode_per_cm": "550i", "that_mode_mostly_changes": ["O13–H26", "O15–H26"], "free_energy_at_25_C_kJ_per_mol": {"ωB97M-V": -0.8, "PBE0-D3(BJ)": 6.1, "r²SCAN-D4": -12.5, "LC-ωPBE-D3(BJ)": 2.8, "ωB97M-V in C-PCM": 8.8}, "energy_without_thermal_terms_by_ωB97M-V_kJ_per_mol": -77.8, "note": "By ωB97M-V, with the thermal terms, it lies under a neighbouring minimum, and so is no barrier from that side.", "centre": "Si6", "centre's_charge": 1.95, "centre's_neighbours": [{"atoms": "Si6–O5", "group": "O(Si), which leaves", "length_ang": 1.753, "bond_order": 0.54, "charge": -1.04, "hydrogen_bonds_accepted": 0}, {"atoms": "Si6–O7", "group": "OH", "length_ang": 1.794, "bond_order": 0.51, "charge": -0.84, "hydrogen_bonds_accepted": 2, "angle_from_the_leaving_atom": 90}, {"atoms": "Si6–F8", "group": "F", "length_ang": 1.715, "bond_order": 0.49, "charge": -0.65, "hydrogen_bonds_accepted": 0, "angle_from_the_leaving_atom": 92}, {"atoms": "Si6–F9", "group": "F", "length_ang": 1.732, "bond_order": 0.47, "charge": -0.61, "hydrogen_bonds_accepted": 1, "angle_from_the_leaving_atom": 90}, {"atoms": "Si6–F10", "group": "F", "length_ang": 1.735, "bond_order": 0.47, "charge": -0.62, "hydrogen_bonds_accepted": 1, "angle_from_the_leaving_atom": 90}, {"atoms": "Si6–F11", "group": "F", "length_ang": 1.704, "bond_order": 0.51, "charge": -0.65, "hydrogen_bonds_accepted": 0, "angle_from_the_leaving_atom": 179}], "other_changing_bonds": [{"atoms": "O7–H20", "length_ang": 1.48, "bond_order": 0.22}, {"atoms": "O13–H26", "length_ang": 1.247, "bond_order": 0.39}, {"atoms": "O15–H20", "length_ang": 1.045, "bond_order": 0.62}, {"atoms": "O15–H26", "length_ang": 1.175, "bond_order": 0.45}]}, "intermediate 2", "saddle 3", "intermediate 3", "saddle 4", "the products' complex"], "barrier_at_25_C_kJ_per_mol": {"ωB97M-V": 43.9, "PBE0-D3(BJ)": 39.7, "r²SCAN-D4": 32.9, "LC-ωPBE-D3(BJ)": 38.1, "ωB97M-V in C-PCM": 44.8}}, "a_third_path": {"mechanism": "associative: the centre takes a new group, and the bond breaks afterwards", "points": ["the reactants' complex", "saddle 1", "intermediate 1", {"point": "saddle 8", "what": "Between the two ends of its descents, H20 moves from O13 to O5 and H26 moves from O14 to O13.", "unstable_mode_per_cm": "588i", "that_mode_mostly_changes": ["O5–H20", "O13–H20"], "free_energy_at_25_C_kJ_per_mol": {"ωB97M-V": 27.3, "PBE0-D3(BJ)": 26.4, "r²SCAN-D4": 11.7, "LC-ωPBE-D3(BJ)": 28.7, "ωB97M-V in C-PCM": 39.6}, "energy_without_thermal_terms_by_ωB97M-V_kJ_per_mol": -48.4, "centre": "Si6", "centre's_charge": 2.01, "centre's_neighbours": [{"atoms": "Si6–O5", "group": "O(Si), which leaves", "length_ang": 1.854, "bond_order": 0.44, "charge": -0.93, "hydrogen_bonds_accepted": 1}, {"atoms": "Si6–O7", "group": "OH", "length_ang": 1.636, "bond_order": 0.77, "charge": -0.93, "hydrogen_bonds_accepted": 0, "angle_from_the_leaving_atom": 93}, {"atoms": "Si6–F8", "group": "F", "length_ang": 1.634, "bond_order": 0.59, "charge": -0.6, "hydrogen_bonds_accepted": 0, "angle_from_the_leaving_atom": 86}, {"atoms": "Si6–F9", "group": "F", "length_ang": 1.64, "bond_order": 0.58, "charge": -0.59, "hydrogen_bonds_accepted": 0, "angle_from_the_leaving_atom": 87}, {"atoms": "Si6–F11", "group": "F", "length_ang": 1.674, "bond_order": 0.54, "charge": -0.64, "hydrogen_bonds_accepted": 0, "angle_from_the_leaving_atom": 174}], "other_changing_bonds": [{"atoms": "O5–H20", "length_ang": 1.22, "bond_order": 0.4}, {"atoms": "O13–H20", "length_ang": 1.198, "bond_order": 0.43}, {"atoms": "O13–H26", "length_ang": 1.031, "bond_order": 0.64}, {"atoms": "O14–H26", "length_ang": 1.532, "bond_order": 0.19}]}, {"point": "intermediate 6", "what": "an adduct", "molecules": "Si₂H₅O₅F₃ + F⁻ + NH₄⁺ + 3 H₂O", "free_energy_at_25_C_kJ_per_mol": {"ωB97M-V": 27.0, "PBE0-D3(BJ)": 27.0, "r²SCAN-D4": 18.0, "LC-ωPBE-D3(BJ)": 33.5, "ωB97M-V in C-PCM": 29.1}, "energy_without_thermal_terms_by_ωB97M-V_kJ_per_mol": -52.7, "centre": "Si6", "centre's_charge": 2.03, "centre's_neighbours": [{"atoms": "Si6–O5", "group": "OH(Si), which leaves", "length_ang": 1.993, "bond_order": 0.34, "charge": -0.86, "hydrogen_bonds_accepted": 0}, {"atoms": "Si6–O7", "group": "OH", "length_ang": 1.616, "bond_order": 0.81, "charge": -0.94, "hydrogen_bonds_accepted": 0, "angle_from_the_leaving_atom": 91}, {"atoms": "Si6–F8", "group": "F", "length_ang": 1.62, "bond_order": 0.6, "charge": -0.59, "hydrogen_bonds_accepted": 0, "angle_from_the_leaving_atom": 83}, {"atoms": "Si6–F9", "group": "F", "length_ang": 1.623, "bond_order": 0.6, "charge": -0.59, "hydrogen_bonds_accepted": 0, "angle_from_the_leaving_atom": 84}, {"atoms": "Si6–F11", "group": "F", "length_ang": 1.656, "bond_order": 0.56, "charge": -0.63, "hydrogen_bonds_accepted": 0, "angle_from_the_leaving_atom": 174}]}, {"point": "saddle 9", "what": "Between the two ends of its descents, Si6–O5 breaks.", "unstable_mode_per_cm": "116i", "that_mode_mostly_changes": ["O5–Si6"], "free_energy_at_25_C_kJ_per_mol": {"ωB97M-V": 27.5, "PBE0-D3(BJ)": 28.5, "r²SCAN-D4": 19.5, "LC-ωPBE-D3(BJ)": 35.9, "ωB97M-V in C-PCM": 28.1}, "energy_without_thermal_terms_by_ωB97M-V_kJ_per_mol": -52.1, "centre": "Si6", "centre's_charge": 2.05, "centre's_neighbours": [{"atoms": "Si6–O5", "group": "OH(Si), which leaves", "length_ang": 2.176, "bond_order": 0.25, "charge": -0.87, "hydrogen_bonds_accepted": 0}, {"atoms": "Si6–O7", "group": "OH", "length_ang": 1.601, "bond_order": 0.84, "charge": -0.94, "hydrogen_bonds_accepted": 0, "angle_from_the_leaving_atom": 88}, {"atoms": "Si6–F8", "group": "F", "length_ang": 1.609, "bond_order": 0.62, "charge": -0.59, "hydrogen_bonds_accepted": 0, "angle_from_the_leaving_atom": 80}, {"atoms": "Si6–F9", "group": "F", "length_ang": 1.612, "bond_order": 0.61, "charge": -0.58, "hydrogen_bonds_accepted": 0, "angle_from_the_leaving_atom": 81}, {"atoms": "Si6–F11", "group": "F", "length_ang": 1.638, "bond_order": 0.58, "charge": -0.61, "hydrogen_bonds_accepted": 0, "angle_from_the_leaving_atom": 173}]}, "the products' complex"], "barrier_at_25_C_kJ_per_mol": {"ωB97M-V": 38.2, "PBE0-D3(BJ)": 34.1, "r²SCAN-D4": 33.1, "LC-ωPBE-D3(BJ)": 41.4, "ωB97M-V in C-PCM": 44.1}}, "net_reaction": {"about": "That bond's reaction with the neutral reagent, between separate molecules in the continuum with no explicit water, each at 1 mol/L but for water, which is pure. Against eight measured equilibria, ωB97M-V's net reactions are 28 kJ/mol (109%) too favourable for the four in which HF replaces a borate's OH, and 6 (47%) off on average for the rest. Against the NBS tables (Wagman et al., J. Phys. Chem. Ref. Data 11, Suppl. 2, 1982), ωB97M-V in SMD hydrates a lone HF 14 kJ/mol (43%) too weakly, and a water 4 kJ/mol (16%) too strongly, which by itself makes the side with HF too high.", "smiles": "F + O[Si](O)(O)O[Si](O)(F)F >> O[Si](F)(F)F + O[Si](O)(O)O", "free_energy_at_25_C_kJ_per_mol": {"ωB97M-V": -22.5, "PBE0-D3(BJ)": -21.0, "r²SCAN-D4": -25.7, "LC-ωPBE-D3(BJ)": -18.8, "CCSD(T)": -22.6, "ωB97M-V in C-PCM": -18.9}, "energy_without_thermal_terms_by_ωB97M-V_kJ_per_mol": -11.9}, "starts_in_the_search": 9812, "series": ["Si–OSi(OH)₃, with OH or F on the centre, in which what changes is the number of F groups on the centre", "M(OH)F₂–OM(OH)₃, in which what changes is the element M", "Si(OH)F₂–OSi(OH)₃ with each etchant"], "structures_ang": {"the separate cluster": ["O -1.873 1.685 -0.777", "Si -0.954 0.345 -0.823", "O -0.607 0.201 -2.406", "O -1.655 -0.974 -0.166", "O 0.406 0.544 0.062", "Si 1.476 0.082 1.145", "O 1.828 -1.475 0.961", "F 0.938 0.383 2.619", "F 2.775 0.997 1.005", "H -2.226 1.993 0.071", "H -0.064 -0.541 -2.711", "H -2.493 -1.302 -0.526", "H 2.450 -1.937 1.546"], "the reactants' complex": ["O -2.814 2.105 1.675", "Si -1.491 1.321 1.131", "O -1.970 0.414 -0.136", "O -0.886 0.416 2.330", "O -0.380 2.405 0.597", "Si 1.109 2.808 0.167", "O 2.131 1.595 -0.022", "F 1.724 3.790 1.267", "F 0.995 3.703 -1.155", "F 1.197 -2.378 -0.059", "F 2.485 -4.360 -0.197", "N -1.490 -2.384 0.086", "O -0.849 0.765 -2.540", "O 1.534 -0.604 1.916", "O 1.598 -0.285 -1.675", "H -2.777 2.549 2.536", "H 1.430 -1.093 -1.133", "H 0.018 -0.002 2.206", "H 1.940 0.844 -0.698", "H -1.601 0.594 -1.042", "H -1.814 -2.749 0.988", "H -0.444 -2.454 0.029", "H -1.919 -2.931 -0.668", "H -1.765 -1.383 -0.003", "H -1.328 0.348 -3.274", "H -0.720 1.688 -2.813", "H 1.439 -1.304 1.226", "H 1.980 0.126 1.449", "H 0.728 -0.024 -2.050", "H 1.942 -3.521 -0.139"], "saddle 1": ["O 0.929 1.022 2.852", "Si 0.466 -0.219 1.916", "O -0.239 -1.323 2.898", "O 1.776 -0.785 1.128", "O -0.639 0.260 0.802", "Si -2.053 0.094 0.058", "O -3.478 0.171 0.835", "F -1.981 -0.807 -1.269", "F -2.133 1.556 -0.682", "F -2.061 -1.939 1.008", "F -1.009 -3.622 -0.222", "N 0.870 0.085 -2.564", "O 1.909 3.021 1.343", "O 1.205 -2.284 -1.047", "O 0.566 2.519 -1.040", "H 0.828 0.936 -1.962", "H -0.992 -1.771 2.456", "H 1.626 -1.372 0.345", "H -3.709 -0.624 1.342", "H -1.492 -2.891 0.313", "H 0.011 0.031 -3.123", "H 0.965 -0.785 -1.992", "H -0.389 2.431 -0.864", "H 1.671 0.161 -3.200", "H 1.331 1.797 2.371", "H 1.654 3.901 1.661", "H 0.423 -2.835 -0.818", "H 1.879 -2.899 -1.376", "H 1.427 2.907 0.489", "H 0.639 3.263 -1.659"], "intermediate 1": ["O 2.612 -0.442 -0.338", "Si 1.515 -0.857 0.789", "O 1.844 -2.315 1.466", "O 1.629 0.273 1.976", "O 0.027 -0.849 0.147", "Si -1.251 -1.802 -0.282", "O -1.635 -2.076 -1.871", "F -2.257 -0.381 -0.341", "F -2.206 -2.361 0.923", "F -0.620 -0.027 3.512", "F -0.318 -3.239 -0.185", "N -0.602 1.647 -1.542", "O -1.855 1.244 1.880", "O 1.452 0.040 -2.751", "O 0.364 2.576 0.977", "H 2.270 -0.266 -1.249", "H 1.379 -3.063 1.052", "H 0.980 0.166 2.704", "H -1.238 -2.878 -2.239", "H -0.187 2.090 -0.697", "H -0.998 2.366 -2.156", "H -1.185 0.492 2.821", "H -1.343 0.997 -1.235", "H 0.130 1.112 -2.051", "H -1.151 1.852 1.542", "H -2.080 0.671 1.116", "H 1.072 -0.773 -3.125", "H 1.996 0.416 -3.462", "H 0.665 3.457 1.246", "H 0.992 1.932 1.373"], "saddle 2": ["O 1.864 0.825 -2.676", "Si 1.011 1.241 -1.337", "O 2.112 1.229 -0.112", "O 0.331 2.732 -1.468", "O -0.187 0.222 -1.047", "Si -1.066 -1.106 -1.623", "O -1.511 -1.431 0.025", "F -2.444 -0.316 -2.094", "F -0.291 -1.001 -3.126", "F 0.838 -2.316 -1.180", "F -1.581 -2.642 -2.059", "N -2.089 1.159 1.031", "O 2.283 -1.489 0.507", "O 0.190 -1.258 2.138", "O 0.578 1.441 2.121", "H 1.403 0.170 -3.230", "H 1.710 1.438 0.769", "H 0.913 3.503 -1.534", "H -2.093 -2.199 0.120", "H -1.186 1.445 1.459", "H -2.291 1.760 0.226", "H 1.514 -1.943 -0.438", "H -2.844 1.247 1.719", "H -1.999 0.169 0.708", "H 2.444 -0.538 0.298", "H 1.641 -1.461 1.268", "H -0.464 -1.382 1.398", "H -0.075 -1.858 2.851", "H 0.788 1.883 2.957", "H 0.502 0.477 2.327"], "intermediate 2": ["O 0.261 2.164 -2.113", "Si 0.593 1.408 -0.708", "O 2.214 1.027 -0.623", "O 0.212 2.457 0.510", "O -0.141 0.045 -0.432", "Si -1.108 -1.377 -0.490", "O -1.066 -1.424 1.290", "F -2.559 -0.480 -0.491", "F -1.118 -1.381 -2.219", "F 0.366 -2.358 -0.580", "F -1.995 -2.835 -0.506", "N -1.760 1.106 2.114", "O 2.464 -1.353 0.415", "O 1.221 -1.095 2.573", "O -0.197 0.351 -4.036", "H 0.145 1.572 -2.905", "H 2.895 1.704 -0.749", "H 0.279 3.413 0.369", "H -1.597 -2.147 1.651", "H -1.668 1.240 3.126", "H -1.092 1.727 1.616", "H 1.695 -1.804 -0.067", "H -2.716 1.342 1.830", "H -1.549 0.104 1.854", "H 2.520 -0.431 0.007", "H 2.061 -1.211 1.380", "H 1.235 -0.186 2.911", "H 0.319 -1.213 2.141", "H -0.515 -0.347 -3.418", "H 0.601 -0.016 -4.447"], "saddle 3": ["O 1.598 2.931 1.295", "Si 1.403 1.327 1.056", "O 0.951 0.718 2.512", "O 2.754 0.618 0.488", "O 0.161 0.928 0.043", "Si 0.246 0.941 -1.825", "O 1.520 -0.279 -1.668", "F 1.384 2.204 -1.695", "F -0.933 -0.311 -1.840", "F -1.011 2.072 -1.836", "F 0.350 0.933 -3.509", "N 0.471 -2.460 -0.313", "O -1.953 0.393 1.094", "O -0.546 -1.601 2.247", "O -3.465 -0.283 -0.986", "H 1.930 3.454 0.549", "H 1.273 1.118 3.333", "H 2.565 0.178 -0.386", "H 1.941 -0.492 -2.512", "H -2.633 -0.263 -1.508", "H 1.165 -3.204 -0.186", "H -0.895 0.687 0.527", "H -0.316 -2.830 -0.855", "H 0.899 -1.653 -0.839", "H -1.721 -0.436 1.580", "H -2.627 0.149 0.396", "H 0.124 -2.153 0.620", "H -0.685 -2.215 2.984", "H 0.061 -0.902 2.577", "H -4.012 0.434 -1.342"], "intermediate 3": ["O 2.011 -0.164 0.695", "Si 1.298 -1.489 0.072", "O 1.375 -2.655 1.207", "O 1.987 -2.037 -1.290", "O -0.299 -1.168 -0.289", "Si -1.207 -0.750 -1.991", "O 0.097 0.329 -2.372", "F -1.972 0.503 -1.133", "F -0.334 -2.061 -2.673", "F -2.378 -1.828 -1.436", "F -2.054 -0.458 -3.407", "N -0.827 2.240 0.744", "O 1.485 1.949 -0.834", "O 0.283 0.617 2.848", "O -1.704 -1.019 1.863", "H 1.939 0.680 0.165", "H 1.325 -2.419 2.146", "H 1.359 -2.198 -2.023", "H 0.635 0.020 -3.113", "H -2.528 -0.523 1.743", "H -0.565 1.765 1.628", "H -0.929 -1.119 0.518", "H -1.401 1.607 0.160", "H 0.045 2.440 0.215", "H 2.158 2.453 -1.314", "H 0.979 1.409 -1.511", "H -1.338 3.106 0.941", "H 1.070 0.388 2.311", "H 0.606 0.813 3.740", "H -1.117 -0.431 2.392"], "saddle 4": ["O -0.620 0.692 -3.461", "Si -0.855 0.364 -1.878", "O -0.994 -1.254 -1.581", "O -2.257 1.083 -1.499", "O 0.440 0.911 -1.020", "Si 2.578 -0.272 -1.284", "O 2.657 -0.107 0.405", "F 1.634 -1.654 -1.038", "F 1.975 -0.229 -2.850", "F 3.164 1.280 -1.502", "F 3.976 -1.066 -1.619", "N -1.707 -1.605 1.234", "O -2.772 1.072 1.149", "O -0.142 1.625 1.523", "O 0.828 -0.811 2.212", "H 0.267 0.464 -3.787", "H -0.126 -1.688 -1.452", "H -2.552 1.094 -0.551", "H 3.062 0.722 0.696", "H 0.289 1.212 -0.084", "H -2.297 -0.765 1.385", "H -3.464 1.615 1.555", "H -2.146 -2.432 1.652", "H -1.592 -1.732 0.214", "H 0.300 2.394 1.913", "H -1.906 1.449 1.438", "H -0.767 -1.435 1.656", "H 0.215 0.829 1.989", "H 1.558 -0.658 1.551", "H 1.254 -1.096 3.034"], "the products' complex": ["O -0.621 -1.325 -0.983", "Si -1.206 -0.061 -1.863", "O -2.752 0.156 -1.389", "O -1.164 -0.358 -3.471", "O -0.275 1.266 -1.690", "Si 3.169 -0.586 -0.896", "O 2.012 -1.588 -1.558", "F 2.864 0.969 -0.501", "F 2.634 -1.059 0.653", "F 3.707 -0.100 -2.420", "F 4.660 -1.143 -0.530", "N -1.306 -1.214 1.778", "O -2.830 1.153 1.143", "O -0.291 2.151 0.880", "O 1.031 0.283 2.361", "H 0.344 -1.510 -1.105", "H -2.900 0.518 -0.478", "H -1.590 -1.159 -3.810", "H 2.018 -1.609 -2.528", "H -0.206 1.642 -0.776", "H -2.066 -0.510 1.765", "H -2.004 1.695 1.144", "H -1.589 -2.043 2.309", "H -1.080 -1.461 0.793", "H 0.012 3.055 1.056", "H -3.540 1.729 1.464", "H -0.461 -0.775 2.198", "H 0.252 1.561 1.460", "H 1.702 -0.163 1.798", "H 1.473 0.489 3.198"], "saddle 5": ["O 0.979 -2.145 1.847", "Si -0.242 -1.293 1.172", "O -1.614 -2.195 1.298", "O -0.355 0.132 1.937", "O -0.065 -1.098 -0.436", "Si 1.105 -0.712 -1.520", "O 2.187 0.451 -0.807", "F 0.338 0.616 -2.221", "F 0.896 -1.492 -2.954", "F 2.239 -1.877 -1.116", "F -0.924 2.282 0.709", "N -2.301 1.188 -1.297", "O 1.390 2.648 -0.166", "O -3.587 -1.209 -0.445", "O 3.291 -0.593 1.407", "H 1.854 -1.695 1.830", "H -1.965 -2.393 2.179", "H -0.620 0.974 1.454", "H 1.811 1.502 -0.539", "H -2.973 -1.619 0.203", "H -2.955 1.821 -1.766", "H 0.431 2.546 0.174", "H -1.844 1.672 -0.479", "H -2.808 0.332 -0.977", "H -4.411 -1.067 0.044", "H 1.355 3.249 -0.928", "H 2.742 0.098 -0.055", "H 3.487 0.063 2.096", "H 4.111 -1.103 1.303", "H -1.551 0.919 -1.946"], "intermediate 4": ["O -1.562 -1.858 -0.726", "Si -2.074 -0.415 -0.195", "O -2.293 0.684 -1.408", "O -3.477 -0.744 0.574", "O -0.941 0.263 0.747", "Si -0.436 1.672 1.415", "O 1.314 1.162 1.287", "F -0.193 1.737 3.023", "F -1.976 2.306 1.608", "F -0.044 2.892 0.405", "F 1.922 0.592 -1.031", "N 0.110 1.839 -2.516", "O 1.075 -1.848 -1.215", "O 1.348 -2.989 1.269", "O 1.933 -0.842 2.803", "H -0.603 -1.913 -0.983", "H -2.971 0.511 -2.079", "H 0.227 1.644 -3.516", "H 1.589 0.389 1.889", "H 1.612 0.925 0.325", "H -0.815 1.485 -2.201", "H 0.874 1.359 -1.961", "H -4.009 -0.006 0.907", "H 0.155 2.852 -2.367", "H 1.438 -0.917 -1.191", "H 1.456 -2.274 -1.998", "H 0.466 -3.330 1.484", "H 1.263 -2.625 0.355", "H 1.739 -1.660 2.270", "H 2.875 -0.893 3.027"], "saddle 6": ["O -2.338 0.036 -0.213", "Si -1.569 -1.397 -0.296", "O -1.670 -2.272 1.094", "O -2.256 -2.338 -1.448", "O 0.023 -1.154 -0.491", "Si 1.063 -0.239 -1.401", "O 2.149 -0.221 0.054", "F 1.784 1.195 -1.768", "F -0.089 0.065 -2.577", "F 1.953 -1.301 -2.254", "F -0.385 1.671 -0.120", "N -0.595 2.946 -2.381", "O 2.170 -2.050 1.756", "O 0.024 -1.260 3.103", "O 0.220 1.385 2.405", "H -1.683 0.793 -0.143", "H -2.530 -2.628 1.361", "H -2.460 -1.936 -2.305", "H 3.006 0.230 -0.007", "H -0.652 -1.640 2.503", "H -1.496 3.424 -2.492", "H 1.400 -1.800 2.349", "H 0.163 3.619 -2.534", "H -0.515 2.508 -1.414", "H 0.043 -0.296 2.878", "H 2.962 -2.019 2.315", "H 2.185 -1.002 0.760", "H -0.007 1.519 1.446", "H -0.379 1.971 2.892", "H -0.520 2.191 -3.073"], "intermediate 5": ["O -1.833 2.788 0.395", "Si -0.477 1.880 0.596", "O 0.712 2.570 -0.319", "O -0.056 1.927 2.180", "O -0.641 0.378 0.063", "Si -1.839 -0.845 -0.054", "O -1.563 -1.199 1.819", "F -3.072 0.241 0.391", "F -2.125 -0.593 -1.706", "F -0.618 -1.998 -0.403", "F -2.956 -2.107 0.021", "N 2.049 0.472 -1.739", "O 1.929 -1.515 0.341", "O 0.863 -0.625 2.676", "O -0.021 -0.438 -3.436", "H -2.649 2.260 0.453", "H 1.199 3.328 0.038", "H 0.384 1.110 2.508", "H -1.855 -2.080 2.107", "H 2.173 -0.259 -1.009", "H 1.708 1.339 -1.283", "H 1.033 -1.794 0.042", "H 1.327 0.148 -2.424", "H 2.937 0.647 -2.218", "H 1.421 -0.968 1.932", "H 2.478 -2.313 0.315", "H -0.643 -1.040 2.195", "H 1.206 -1.020 3.492", "H -0.802 -0.485 -2.844", "H -0.270 0.191 -4.130"], "saddle 7": ["O 1.408 1.020 1.707", "Si 0.990 -0.430 1.056", "O 0.082 -1.281 2.144", "O 2.349 -1.306 0.709", "O 0.133 -0.263 -0.279", "Si 0.152 0.921 -1.571", "O 0.005 2.238 -0.362", "F 1.863 1.020 -1.521", "F -1.569 0.776 -1.714", "F 0.302 -0.349 -2.744", "F 0.126 2.072 -2.828", "N 2.505 -1.852 -2.069", "O -3.160 0.504 0.362", "O -2.618 -1.650 1.803", "O -1.886 2.324 1.307", "H 1.082 1.751 1.137", "H 0.385 -1.370 3.060", "H 2.860 -1.733 1.412", "H 0.152 3.110 -0.756", "H -1.090 2.326 0.630", "H 2.432 -2.844 -2.315", "H -2.634 0.443 -0.475", "H 3.354 -1.462 -2.492", "H 2.553 -1.744 -1.034", "H -2.981 -0.342 0.873", "H -2.551 1.432 0.931", "H 1.673 -1.330 -2.417", "H -2.756 -2.487 1.334", "H -1.643 -1.584 1.937", "H -1.516 2.093 2.176"], "saddle 8": ["O -0.800 -1.785 -0.721", "Si 0.709 -1.633 -0.131", "O 1.176 -3.078 0.466", "O 1.708 -1.182 -1.337", "O 0.711 -0.458 1.042", "Si 2.169 0.365 1.839", "O 2.269 1.512 0.676", "F 1.199 0.578 3.136", "F 2.951 -1.068 1.682", "F 0.957 1.322 -1.632", "F 3.467 0.995 2.688", "N -1.073 0.059 -2.890", "O -1.313 0.814 1.397", "O -1.046 2.539 -0.469", "O -2.945 -1.445 0.800", "H -1.604 -1.757 -0.127", "H 2.011 -3.103 0.959", "H 1.581 -0.232 -1.595", "H 1.719 1.435 -0.142", "H -0.318 0.164 1.247", "H -0.867 -0.312 -3.823", "H -1.179 -0.722 -2.212", "H -1.937 0.610 -2.927", "H -0.278 0.655 -2.546", "H -1.307 1.228 2.276", "H -1.261 1.568 0.696", "H -0.248 2.162 -0.931", "H -0.782 3.419 -0.160", "H -2.620 -0.606 1.182", "H -3.049 -2.045 1.555"], "intermediate 6": ["O -0.156 -2.634 0.237", "Si 1.027 -1.545 0.028", "O 2.479 -2.238 0.248", "O 0.956 -0.893 -1.456", "O 0.856 -0.311 1.161", "Si 2.166 0.719 2.255", "O 2.650 1.537 0.948", "F 0.843 1.164 3.076", "F 2.760 -0.747 2.623", "F 1.566 1.529 -1.361", "F 3.194 1.477 3.309", "N -1.685 -0.342 -2.433", "O -1.470 0.787 1.003", "O -0.942 2.135 -1.243", "O -2.610 -1.505 0.019", "H -1.098 -2.328 0.166", "H 2.777 -2.427 1.151", "H 1.243 0.082 -1.510", "H 2.187 1.496 0.057", "H -0.065 0.140 1.162", "H -2.273 -0.829 -1.731", "H -1.618 0.664 -2.178", "H -2.068 -0.459 -3.376", "H -0.727 -0.730 -2.366", "H -1.725 1.330 1.764", "H -1.364 1.407 0.229", "H -1.115 3.076 -1.396", "H 0.049 2.008 -1.307", "H -2.427 -0.671 0.512", "H -3.409 -1.891 0.409"], "saddle 9": ["O -0.250 -2.667 0.190", "Si 0.961 -1.593 0.039", "O 2.390 -2.333 0.292", "O 0.952 -0.947 -1.455", "O 0.803 -0.377 1.165", "Si 2.268 0.747 2.316", "O 2.691 1.488 0.960", "F 0.929 1.169 3.100", "F 2.781 -0.743 2.655", "F 1.611 1.477 -1.312", "F 3.309 1.496 3.335", "N -1.656 -0.305 -2.456", "O -1.520 0.829 1.000", "O -0.886 2.152 -1.247", "O -2.666 -1.435 -0.022", "H -1.179 -2.327 0.122", "H 2.676 -2.494 1.204", "H 1.261 0.018 -1.493", "H 2.210 1.440 0.071", "H -0.085 0.104 1.172", "H -2.267 -0.777 -1.764", "H -1.569 0.699 -2.198", "H -2.027 -0.411 -3.405", "H -0.708 -0.718 -2.375", "H -1.786 1.381 1.751", "H -1.372 1.443 0.232", "H -1.025 3.095 -1.417", "H 0.101 1.994 -1.290", "H -2.464 -0.608 0.476", "H -3.483 -1.796 0.355"]}, "run_times": ["search by a learned potential (OrbMol-v2) plus a model of solvation (30 atoms): 1,063 s on 32 vCPUs (AMD EPYC).", "convergence of saddles, with the descents to their ends, by B3LYP-D4 in C-PCM water, in PySCF, 9 runs (30 atoms): 385 to 1,226 s each on 16 vCPUs (AMD EPYC, Intel Xeon).", "relaxation of the lowest candidates by B3LYP-D4 in C-PCM water, in PySCF, 8 runs (30 atoms): 383 to 624 s each on 16 vCPUs (AMD EPYC, Intel Xeon).", "vibrations by B3LYP-D4 in C-PCM water, in PySCF, 17 runs (30 atoms): 675 to 1,536 s each on 32 vCPUs (AMD EPYC, Intel Xeon).", "def2-TZVPD single points in PySCF, in four functionals in SMD water, and in ωB97M-V also in C-PCM and a vacuum, 17 runs (30 atoms): 734 to 1,273 s each on 8 vCPUs (AMD EPYC, Intel Xeon).", "search by a learned potential (OrbMol-v2) plus a model of solvation, 2 runs (13 to 17 atoms): 153 to 483 s each on 16 vCPUs (AMD EPYC).", "relaxation of the lowest candidates by B3LYP-D4 in C-PCM water, in PySCF, 5 runs (2 to 17 atoms): 12 to 459 s each on 4 vCPUs (AMD EPYC).", "vibrations by B3LYP-D4 in C-PCM water, in PySCF, 2 runs (13 to 17 atoms): 144 to 161 s each on 16 vCPUs (AMD EPYC).", "search by a learned potential (OrbMol-v2) plus a model of solvation, 3 runs (2 to 9 atoms): 11 to 208 s each on 4 vCPUs (AMD EPYC).", "vibrations by B3LYP-D4 in C-PCM water, in PySCF, 3 runs (2 to 9 atoms): 7 to 62 s each on 4 vCPUs (AMD EPYC).", "def2-TZVPD single points in PySCF, in four functionals in SMD water, and in ωB97M-V also in C-PCM and a vacuum, 5 runs (2 to 17 atoms): 11 to 222 s each on 4 vCPUs (AMD EPYC, Intel Xeon)."]}